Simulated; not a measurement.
{"formula": "Sr3Al2N4", "space_group": "Pnna", "property": "relaxed structure and formation energy", "method": {"name": "r²SCAN", "program": "dft", "known_error": "On compounds other than oxides and halides in our tests, it missed measured formation enthalpies by 0.06 eV per atom and volumes by 1.6% on average. Its competing phases and elements may have used any of our builds. Put on one zero, their energies agreed within 0.13 meV per atom in nine of ten, but about one magnetic run in fifty ended in another state."}, "notes": ["A learned potential took the relaxation's first steps, and DFT finished it. No distortion of lower symmetry was looked for, except any that an order of spins or orbitals brings, so the crystal may be unstable against one.", "The hull is built from a list of measured and predicted phases of these elements, in the same method. Most of those were relaxed by a learned potential and then loosely by DFT, which in a few left the potential's cell as it was.", "A label such as Sr1 counts that element's sites, in the structure's order.", "The formation energy is relative to fcc Sr (ferromagnetic in r²SCAN, unlike the real metal; the moments lower that metal by about 8 meV per Sr atom), fcc Al and N₂ molecules.", "The gap in r²SCAN is typically 20 to 30% too narrow, by our tests."], "caution": "Some of these results are doubtful; see the notes after them.", "structure": {"cell": {"a": 5.908, "b": 9.981, "c": 9.565}, "sites": [["Sr", "4c", 0.25, 0, 0.0949], ["Sr", "8e", 0.1167, 0.1551, 0.4151], ["Al", "4c", 0.25, 0, 0.77], ["Al", "4d", 0.6697, 0.25, 0.25], ["N", "8e", 0.0205, 0.0973, 0.6703], ["N", "8e", 0.132, 0.646, 0.6283]], "relaxed_in": "r²SCAN", "before_relaxation": {"source": "a calculated one from the Materials Project", "space_group": "Pnna", "cell": {"a": 5.911, "b": 9.992, "c": 9.586}, "sites": [["Sr", "4c", 0.25, 0, 0.0944], ["Sr", "8e", 0.1166, 0.1548, 0.4147], ["Al", "4c", 0.25, 0, 0.7695], ["Al", "4d", 0.6704, 0.25, 0.25], ["N", "8e", 0.0214, 0.0976, 0.6701], ["N", "8e", 0.1314, 0.6457, 0.6291]]}}, "values": {"formation_energy_eV_per_atom": -1.213, "energy_above_hull_meV_per_atom": 0, "cohesive_energy_eV_per_atom": 4.74, "band_gap_eV": 2.43, "gap_is_direct": false, "least_direct_gap_eV": 2.49, "density_g_per_cm3": 4.39, "volume_Å3_per_atom": 15.67, "magnetic_order": "none", "dimensions_of_bonding": 3, "is_polar": false, "nearest_neighbours_Å": {"Al–N": 1.89, "Sr–N": 2.5}, "neighbours": {"Sr1": "6 N (2 at 2.68, 2 at 2.71 and 2 at 2.92 Å)", "Sr2": "6 N (4 at 2.50 to 2.77 and 2 at 3.11 to 3.21 Å) and 2 Al at 3.20 and 3.22 Å [1 more N at 3.66 Å]", "Al1": "4 N (2 at 1.89 and 2 at 1.92 Å) and 2 Al at 2.55 Å [AlN₄ tetrahedron, angles 97 to 120°]", "Al2": "4 N (2 at 1.92 and 2 at 1.95 Å) and 2 Al at 2.55 Å [AlN₄ tetrahedron, angles 95 to 125°]", "N1": "2 Al at 1.92 Å (83° apart) and 4 Sr at 2.57 to 2.92 Å", "N2": "2 Al at 1.89 and 1.95 Å (83° apart) and 5 Sr (3 at 2.50 to 2.71 and 2 at 3.11 to 3.21 Å)"}, "shortest_distances_of_other_pairs_Å": {"Sr–Al": 3.11, "Sr–Sr": 3.37}, "lowest_mixture_of_other_formulas": [{"formula": "Sr3Al3N5", "space_group": "P-1", "share_of_atoms": 0.611, "formation_energy_eV_per_atom": -1.292, "structure_is_from": "the Materials Project"}, {"formula": "Sr3AlN3", "space_group": "P2_1/c", "share_of_atoms": 0.389, "formation_energy_eV_per_atom": -1.009, "structure_is_by_analogy": true}], "energy_above_that_mixture_meV_per_atom": -31}, "measured": ["Measured on Sr3Al2N4 (orthorhombic): density 4.38 g/cm³ (single crystal, calculated from lattice parameters)."], "notes_on_the_results": {"notes": ["Through its 6 N, Sr1 shares faces with 2 Sr, edges with 4 Sr and 3 Al, and corners with 8 Sr (Sr–N–Sr 117 to 158°) and 6 Al. Through its 6 N, Sr2 shares a face with 1 Sr, edges with 6 Sr and 3 Al, and corners with 6 Sr (Sr–N–Sr 117 to 158°) and 6 Al. Through its 4 N, Al1 shares edges with 5 Sr and 2 Al, and corners with 8 Sr. Through its 4 N, Al2 shares edges with 4 Sr and 2 Al, and corners with 10 Sr.", "Learned potentials relaxed some other structures of this formula and put them higher, and DFT didn't calculate them, so one may still be lower. The nearest is in space group C2/c, and is estimated to lie about 50 meV per atom higher.", "The relaxed crystal is itself among the listed phases, one from the Materials Project, and the Materials Project or the COD lists a sample in its space group.", "No moments survive from a start with parallel spins.", "The band gap is indirect, from a point near k = (0, 0, 0.33) to Γ. At their nearest, the two edges' k-points lie 0.22 Å⁻¹ apart. The least direct gap lies at Γ. Here k is in the reciprocal axes of the conventional cell."]}, "run_times": {"relaxation_and_ground_state": ["The learned potential PET-MAD, first guess at the structure, which DFT may not use (36 atoms): 14 s on 4 vCPUs (Intel Xeon).", "r²SCAN single point (36 atoms, 16 k-points, spin-polarised): 43 s on 4 vCPUs (AMD EPYC).", "r²SCAN single point (36 atoms, 72 k-points): 13 s on 16 vCPUs (AMD EPYC).", "r²SCAN relaxation (36 atoms, 16 k-points, 5 steps): 11 s on 16 vCPUs (AMD EPYC).", "r²SCAN single point with band energies, 2 runs (36 atoms, 16 k-points): 11 s (bands at 16 k-points) and 18 s (bands at 55 k-points) on 16 vCPUs (AMD EPYC).", "Together these used 18 vCPU-minutes."]}}